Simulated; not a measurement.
{"material": "Pnma ZrPtGe(101) on Cmcm Y₃Ge₄(001)", "family": "joints between two conductors", "design": {"substrate": "Y3Ge4", "film": "ZrPtGe", "fit": 1}, "method": "One abrupt interface between two stoichiometric slabs in vacuum, at 0 K, with the film strained to the substrate. Each crystal was relaxed beforehand in r²SCAN+rVV10 in VASP. The learned potential PET-MAD ranked its faces and endings, and with D3 chose the arrangement, and but for a ferromagnet set the film's thinning and inner displacements and each slab's far face, which DFT holds as they are. r²SCAN+rVV10 in our DFT code (PAW, 480 eV, dipole correction) relaxed up to 6 Å on each side of the interface, and the same atoms of each slab alone, for up to three pairs of endings. The values are those of the pair with the highest work of separation less what its two cuts cost in the potential.", "check_against_measurements": {"summary": "The works were compared with published values for 30 pairs. The 6 pairs of solid elements, whose values rest on estimated surface energies, were 0.27 J/m² off (root mean square), but the 24 of a metal on a carbide, nitride or boride, mostly measured as liquid drops and then raised by 28% (the median by which the solid metals' calculated surface energies exceed their liquids' measured surface tensions), were 1.3 J/m² too high on average, and their differences hardly beat predicting none (1.15 against 1.26 J/m²). The work functions of 41 faces, nearly all of elements, were 0.31 eV off, and 0.11 eV too low on average. Works between other compounds, and the distance, are unchecked. About a fifth of the library was added after this comparison: most of its magnets, ordered alloys and semimetals, every crystal of over 24 atoms, and those with Pr, Nd or a noble gas.", "properties": {"work of separation": {"bar": "missed, with an error in a change of 1.18 J/m², against a bar of 0.45 and 1.44 for predicting no change", "least_change_taken_as_resolved": "1.45 J/m²"}, "contact potential": {"bar": "missed, with an error in a change of 0.41 eV, against a bar of 0.30 and 0.82 for predicting no change", "least_change_taken_as_resolved": "0.45 eV"}}}, "known_limit": "Where a line on other endings gives only their values, their warnings weren't printed. Such an ending may have a field, charge in its bands, next to no gap or rearranged atoms, as about half of those in a test of junctions did.", "warnings": ["Nothing tests whether the two crystals would react, or whether this interface could be grown. Other faces, endings or oxygen contents can give very different values."], "substrate": {"formula": "Y3Ge4", "space_group": "Cmcm", "lattice_lengths_A": [4.066, 10.633, 14.208], "face": "(001)", "cells_in_the_ending": 1, "outer_planes_before_relaxing": "YGe, YGe at 2.2 Å", "bare_work_function_eV": 2.97}, "film": {"formula": "ZrPtGe", "space_group": "Pnma", "lattice_lengths_A": [6.677, 3.977, 7.685], "face": "(101)", "cells_in_the_ending": 1, "outer_planes_before_relaxing": "ZrGe, Zr at 0.4 Å, Pt at 0.8 Å, PtGe at 1.3 Å", "bare_work_function_eV": 3.79}, "fit": "1 cell of ZrPtGe(101) on 2 of Y₃Ge₄(001), with [010] along [100], in 43.2 Å² and 64 atoms; the film is strained by +4.5% and +2.2% in the plane and −2.9% along its normal", "values": {"work_of_separation_J_per_m2": 3.13, "shortest_distance_across_A": 2.6, "contact_potential_eV": 0.82}, "standard_errors": {}, "definitions": {"work_of_separation_J_per_m2": "The energy to part the interface into two relaxed slabs, with the film still strained.", "shortest_distance_across_A": "The shortest distance between an atom of the substrate and one of the film.", "contact_potential_eV": "The film's work function less the substrate's, on the bare faces that join."}, "search": ["the learned potential PET-MAD, with D3's dispersion, relaxed 126 placings of 9 pairs of endings, and has a work of separation of 3.34 J/m² for this one", "Y₃Ge₄ ends, before relaxing and in one cell of its face, in YGe, YGe at 2.2 Å", "ZrPtGe ends, before relaxing and in one cell of its face, in ZrGe, Zr at 0.4 Å, Pt at 0.8 Å, PtGe at 1.3 Å"], "other_endings": ["in the same DFT with Y₃Ge₄ ending in YGe, Ge at 1.5 Å, YGe at 3.0 Å, which ranks 0.11 J/m² behind: contact potential −0.34 eV and work of separation 3.10 J/m²", "in the same DFT with ZrPtGe ending in PtGe, Pt at 0.6 Å, Zr₂ at 1.2 Å, Ge at 1.4 Å, which ranks 0.42 J/m² behind: contact potential +1.49 eV and work of separation 2.73 J/m²"], "bonding": "shortest distance across 2.60 Å (Ge–Ge, the film's atom first); contacts within 1.17 times their covalent radii and 0.7 Å of both atoms' shortest: Ge–Ge 2.3 per nm² at 2.60 Å, Pt–Ge 2.3 per nm² at 2.62 Å, Zr–Ge 9.3 per nm² at 2.80–2.85 Å, Ge–Y 6.9 per nm² at 2.88–2.96 Å, Pt–Y 6.9 per nm² at 3.14 Å, Zr–Y 2.3 per nm² at 3.52 Å", "structure": {"cell_A": [[4.066, 0.0, 0.0], [0.0, 10.633, 0.0], [0.0, 0.0, 40.32]], "symbols": "Ge Y Ge Y Ge Ge Y Ge Y Ge Y Ge Ge Y Ge Y Ge Y Ge Ge Y Ge Y Ge Y Ge Ge Y Ge Zr Zr Pt Ge Pt Pt Ge Pt Zr Zr Ge Ge Zr Zr Pt Ge Pt Pt Ge Pt Zr Zr Ge Ge Zr Zr Pt Ge Pt Pt Ge Pt Zr Zr Ge", "substrate_atoms": 28, "positions_from_the_learned_potential_A": [[0.0, 10.05, 6.59], [2.03, 1.75, 7.69], [4.06, 4.05, 7.92], [2.03, 4.82, 9.95], [0.0, 2.37, 9.85], [0.0, 4.04, 11.9], [2.03, 1.8, 12.07], [0.0, 0.0, 13.45], [4.07, 3.55, 14.83], [2.03, 1.3, 14.98], [0.0, 0.52, 16.96], [2.03, 2.95, 16.97], [2.04, 1.14, 18.96], [0.0, 3.56, 18.96], [2.03, 4.74, 6.59], [0.0, 7.07, 7.69], [2.03, 9.37, 7.92], [4.07, 10.13, 9.95], [2.04, 7.68, 9.85], [2.03, 9.36, 11.9], [4.07, 7.12, 12.07], [2.03, 5.32, 13.45], [2.03, 8.85, 14.83], [4.07, 6.62, 15.01], [2.03, 5.87, 17.03], [0.0, 8.26, 16.99], [0.0, 6.51, 19.14], [2.04, 8.84, 19.05], [0.01, 3.55, 33.73], [2.04, 5.49, 33.56], [0.01, 0.37, 33.5], [2.04, 8.91, 33.09], [0.01, 7.49, 33.34], [2.04, 2.4, 32.93], [0.01, 5.28, 31.65], [2.04, 0.32, 31.54], [0.01, 9.44, 31.16], [2.04, 7.21, 30.8], [0.01, 2.08, 30.68], [2.04, 4.16, 30.63], [0.01, 8.1, 29.05], [2.04, 10.27, 28.95], [0.01, 5.19, 28.78], [2.04, 2.92, 28.36], [0.01, 1.36, 27.96], [2.04, 7.3, 27.75], [0.0, 9.64, 26.92], [2.04, 4.96, 26.71], [0.0, 3.41, 26.3], [2.04, 1.13, 25.89], [0.01, 6.68, 25.71], [2.04, 8.85, 25.62], [0.01, 2.13, 24.08], [2.03, 4.28, 24.05], [0.01, 9.74, 23.9], [2.04, 7.48, 23.47], [0.0, 6.04, 23.03], [2.04, 1.11, 23.0], [0.0, 3.76, 22.01], [2.04, 9.48, 21.86], [0.01, 8.04, 21.26], [2.03, 5.79, 20.92], [0.0, 0.63, 20.89], [2.03, 2.79, 21.0]], "relaxed_positions_A": [[0.0, 10.05, 6.59], [2.03, 1.75, 7.69], [4.06, 4.05, 7.92], [2.03, 4.82, 9.95], [0.0, 2.37, 9.85], [0.0, 4.04, 11.9], [2.03, 1.8, 12.07], [0.0, 0.0, 13.45], [4.07, 3.5, 14.83], [2.03, 1.27, 14.95], [0.0, 0.48, 16.94], [2.03, 2.9, 16.95], [2.03, 1.11, 18.94], [0.0, 3.56, 18.92], [2.03, 4.74, 6.59], [0.0, 7.07, 7.69], [2.03, 9.37, 7.92], [4.07, 10.13, 9.95], [2.04, 7.68, 9.85], [2.03, 9.36, 11.9], [4.07, 7.12, 12.07], [2.03, 5.32, 13.45], [2.03, 8.82, 14.83], [4.07, 6.58, 15.02], [2.03, 5.85, 17.01], [0.0, 8.25, 16.97], [0.0, 6.47, 19.2], [2.03, 8.79, 19.07], [0.0, 3.53, 33.76], [2.03, 5.46, 33.6], [0.0, 0.34, 33.53], [2.04, 8.88, 33.12], [0.0, 7.46, 33.37], [2.04, 2.37, 32.96], [0.0, 5.26, 31.68], [2.04, 0.29, 31.57], [0.01, 9.41, 31.19], [2.03, 7.18, 30.83], [0.0, 2.05, 30.71], [2.04, 4.13, 30.66], [0.0, 8.08, 29.08], [2.03, 10.24, 28.98], [0.0, 5.16, 28.81], [2.03, 2.89, 28.39], [0.0, 1.33, 27.99], [2.04, 7.28, 27.78], [0.0, 9.61, 26.95], [2.03, 4.93, 26.74], [0.0, 3.38, 26.33], [2.03, 1.1, 25.92], [0.0, 6.65, 25.74], [2.04, 8.82, 25.65], [0.0, 2.06, 24.18], [2.04, 4.22, 24.1], [0.0, 9.73, 23.9], [2.04, 7.46, 23.47], [0.0, 5.95, 23.08], [2.04, 1.17, 22.98], [0.0, 3.66, 22.05], [2.04, 9.51, 21.85], [0.0, 8.0, 21.33], [2.04, 5.72, 20.98], [0.0, 0.64, 20.87], [2.04, 2.79, 20.92]], "largest_force_eV_per_A": 0.046}, "run_times": ["structure search with the learned potential PET-MAD and D3 (64 atoms): 189 s on 16 vCPUs (AMD EPYC).", "r²SCAN+rVV10 relaxation of a slab in our DFT code, 7 runs (28 to 64 atoms): 21 to 169 s each on 16 vCPUs (AMD EPYC, Intel Xeon).", "r²SCAN+rVV10 single point of a slab in our DFT code, 7 runs (28 to 64 atoms): 31 to 190 s each on 16 vCPUs (AMD EPYC, Intel Xeon)."]}